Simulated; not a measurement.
{"formula": "TbScO3", "space_group": "Pnma", "property": "electronic permittivity and Born charges", "method": {"name": "HSE06 perturbation theory, with the ions held, on the structure from r²SCAN", "program": "our DFT code", "known_error": "In our tests of HSE06 on 19 crystals without moments, the electronic permittivity was typically 2% from the measured one, and at worst 35% too low, but no tested crystal had 4f in the core."}, "notes": ["The indices and the reflectance, at normal incidence, hold well below the gap and above the vibrations, and the polarisability is by Clausius and Mossotti's relation. A single permittivity is a mean over directions, and the single index and the reflectance follow from the mean electronic permittivity. The principal indices are listed lowest first, and the birefringence is their spread.", "Tensors have x along a and y in the plane of a and b, and a Born tensor is that of the atom at its site's listed position, with a row for each direction of the field. An element's sites are numbered in the structure's order.", "The structure's stability wasn't tested in HSE06.", "The remaining notes are on the crystal's structure and ground state.", "Tb is calculated as trivalent, with its 4f electrons held in the core, so their moment and levels are left out. Its PAW file is pslibrary's, regenerated with an added f projector that was set by agreement with VASP.", "Tb's filled 4f level can really lie above the anions' bands, and narrow the gap greatly.", "The gap in r²SCAN is usually too narrow, unless a real 4f level lies inside it."], "caution": "Some of these results are doubtful; see the notes after them.", "structure": {"cell": {"a": 5.726, "b": 7.915, "c": 5.434}, "sites": [["Tb", "4c", 0.063, 0.25, 0.4802], ["Sc", "4a", 0, 0, 0], ["O", "4c", 0.4464, 0.25, 0.627], ["O", "8d", 0.1945, 0.5664, 0.6919]], "relaxed_in": "r²SCAN", "starting_structure": "a measured one from the Crystallography Open Database"}, "values": {"electronic_permittivity": 4.12, "refractive_index": 2.03, "principal_refractive_indices": [1.997, 2.044, 2.048], "birefringence": 0.05, "reflectance_below_the_gap": 0.116, "electronic_polarisability_Å3_per_formula_unit": 7.49, "electronic_permittivity_tensor": [[4.18, 0, 0], [0, 3.99, 0], [0, 0, 4.19]], "born_charges_e": [{"site": "Tb", "mean": 3.81, "tensor": [[3.96, 0, 0.1], [0, 3.47, 0], [0.23, 0, 3.99]]}, {"site": "Sc", "mean": 3.87, "tensor": [[3.95, -0.12, 0.1], [-0.13, 3.79, 0.08], [0.15, 0.19, 3.89]]}, {"site": "O1", "mean": -2.57, "tensor": [[-2.17, 0, -0.43], [0, -2.92, 0], [-0.4, 0, -2.62]]}, {"site": "O2", "mean": -2.56, "tensor": [[-2.87, 0.2, 0.38], [0.21, -2.17, 0.02], [0.35, -0.01, -2.63]]}]}, "measured": ["The measured electronic permittivity is 4.2, at or above room temperature, by infrared reflectivity, on a single crystal (Kamba et al., arXiv:1208.2119, 2012).", "Measured: electronic permittivity 4.2 (single crystal, oscillator fit of polarized infrared reflectivity).", "Measured on TbScO3 (Pnma): refractive index 2.11 (film, ellipsometry at 400 nm)."], "ground_state": {"method": "r²SCAN", "program": "our DFT code", "energy_above_hull_meV_per_atom": 4, "magnetic_order_without_4f_moments": "none"}, "notes_on_the_results": {"notes": ["The field's k-mesh was a little too coarse. So HSE06's response is corrected by two thirds of the change that r²SCAN shows from that mesh to a converged one, since HSE06's electronic permittivity changed by about that share in our tests. Uncorrected, the mean electronic permittivity is 4.11.", "The remaining notes are on the crystal's structure and ground state.", "Only estimates put some other structures of this formula higher, so one may still be lower. They rest partly on a stored DFT result in VASP's r²SCAN, shifted by a fit to the scale of our DFT code's r²SCAN, and partly on a structure that a learned potential relaxed, and DFT didn't."]}, "run_times": {"this_property": ["Our DFT code, HSE06 single point (20 atoms, 18 k-points): 45 s on 16 vCPUs (AMD EPYC).", "Our DFT code, HSE06 DFPT permittivity and Born charges with their ground state (20 atoms, 18 k-points): 8.8 min on 16 vCPUs (AMD EPYC).", "Our DFT code, r²SCAN DFPT permittivity and Born charges with their ground state, 2 runs (20 atoms): 39 s (18 k-points) and 74 s (36 k-points, 144-point k-mesh for the field's response in a reduced basis) on 16 vCPUs (AMD EPYC).", "Together these used 3.1 vCPU-hours."]}}